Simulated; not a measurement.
{"formula": "ReAl12", "space_group": "Im-3", "property": "electric field gradients and quadrupole couplings", "method": {"name": "r²SCAN", "program": "dft", "known_error": "In our tests on 74 crystals, 83 quadrupole couplings of various elements lay typically 10% from the measured ones, and within 25% four times in five, though small ones can be far off."}, "notes": ["The gradients are for atoms at rest. Vzz is the tensor's principal value of largest size. A coupling is the size of eQVzz/h, for the isotope's tabulated quadrupole moment Q (Stone, IAEA, INDC(NDS)-0833, 2021).", "Spin–orbit coupling is left out, which can move the gradients at and beside Re. In our tests it moved some heavy elements' by next to nothing, and Bi's in Bi₂Se₃ by over half."], "caution": "Some of these results are doubtful; see the notes after them.", "values": {"sites": {"Re": {"Vzz_1e21_V_per_m2": 0.0}, "Al": {"Vzz_1e21_V_per_m2": -1.59, "asymmetry": 0.83, "Vzz_axis": "along ⟨110⟩", "isotope": "27Al", "quadrupole_coupling_size_MHz": 5.62, "highest_NQR_line_MHz": 1.53}}}, "structure": {"cell": {"a": 7.481}, "sites": [["Re", "2a", 0, 0, 0], ["Al", "24g", 0, 0.1876, 0.308]], "relaxed_in": "r²SCAN", "starting_structure": "a calculated one from the Materials Project"}, "ground_state": {"method": "r²SCAN", "program": "dft", "energy_above_hull_meV_per_atom": 0, "magnetic_order": "none"}, "notes_on_the_results": {"notes": ["By Löwdin's projections, Al's p orbital along the axis of Vzz holds 0.75 electrons, and the two across it 0.68 each on average. These counts move charge from anions to cations, so they compare only between sites with like neighbours, and to about 0.03 electron. In our tests an imbalance of under 0.2 electron followed the gradient poorly.", "Where the asymmetry is near 1, Vzz's sign and axis say little."]}, "run_times": {"this_property": ["r²SCAN single point with electric field gradients, 2 runs (13 atoms): 6 s (864 k-points) and 6 s (8×8×8 k-mesh) on 4 vCPUs (AMD EPYC).", "r²SCAN single point (13 atoms, 8×8×8 k-mesh): 7 s on 4 vCPUs (AMD EPYC).", "Together these used 76 vCPU-seconds."]}}